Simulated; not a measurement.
{"formula": "BeCoI4", "space_group": "I-4", "property": "refractive index and optical absorption", "method": {"name": "r²SCAN+U+rVV10 by independent particles, moved to HSE06's gap, without excitons, local fields, phonons or spin–orbit coupling", "program": "dft", "known_error": "We have no test on magnets, and in our tests on 54 other crystals with direct gaps over 1.2 eV, it missed the refractive index measured below the gap by 3% on average."}, "notes": ["In a magnet one shift for all transitions is crude, and those within an ion's own shell, which colour many such crystals, are missing. If p, d or f levels of I form a band edge, spin–orbit coupling mixes them, which can brighten a weak or forbidden transition, though not one that parity forbids.", "Spin–orbit coupling, which is left out, narrows the band gap by an estimated 0.21 eV, and may move the onsets by as much.", "The onsets share the error of HSE06's gap. In our tests on 44 magnetic insulators of 3d metals, HSE06 missed the measured gap, mostly an edge of absorption, by 0.7 eV on average, and was usually too wide.", "The remaining notes are on the crystal's structure and ground state.", "In our tests on five chlorides and bromides, the gap in r²SCAN with a U was up to 1.5 eV too narrow.", "With spin–orbit coupling a gap in r²SCAN+U+rVV10 is usually too narrow, so it needn't be nearer the real one than the gap without.", "r²SCAN+U+rVV10 can choose the wrong magnetic order, or give one to a crystal that really has none."], "caution": "Some of these results are doubtful; see the notes after them.", "values": {"refractive_index_at_long_wavelengths": 2.06, "electronic_permittivity": 4.24, "refractive_index_at_589_nm": 2.14, "refractive_index_at_589_nm_by_polarisation": {"across c": 2.14, "along c": 2.15}, "birefringence_at_long_wavelengths": 0.002, "birefringence_at_589_nm": 0.007, "abbe_number": 15, "onset_of_direct_absorption_at_1_per_μm_eV": 3.16, "onset_above_band_gap_eV": 0.13, "onset_of_direct_absorption_at_10_per_μm_eV": 3.27, "direct_absorption_at_589_nm_per_μm": 0, "efficiency_of_an_ideal_solar_cell_0.5_μm_thick_by_direct_absorption_percent": 3.0}, "structure": {"cell": {"a": 6.094, "c": 11.046}, "sites": [["Be", "2a", 0, 0, 0], ["Co", "2c", 0, 0.5, 0.25], ["I", "8g", 0.2381, 0.2309, 0.1209]], "relaxed_in": "r²SCAN+U+rVV10 (U = 2.3 eV on Co)", "starting_structure": "a calculated one from the Alexandria database"}, "ground_state": {"method": "r²SCAN+U+rVV10", "program": "dft", "energy_above_hull_meV_per_atom": 6, "magnetic_order": "antiferromagnetic"}, "notes_on_the_results": {"notes": ["Every transition is moved up by 0.81 eV, which makes the least direct gap 3.12 eV, as in HSE06. The band gap in HSE06 is 3.03 eV, and without phonons nothing is absorbed between the two.", "The transition across r²SCAN+U+rVV10's least direct gap is forbidden or nearly so: its Kane energy 2|p|²/m is under 0.01 eV. The first transition at that point whose mean Kane energy is 1 eV or more lies 2.70 eV higher.", "The polarisations' onsets lie close together: their spread, from where one reaches 1 per μm to where all do, is 0.02 eV.", "Up to 10 eV, the mean ε₂, smoothed by 0.1 eV, has peaks of 1.6 at 3.7 eV and 8.2 at 7.8 eV.", "Sunlight (AM1.5G) offers 1.7 mA/cm² above the band gap of 3.03 eV, of which a film 500 nm thick on a mirror, with no reflection at its front, absorbs 1.2 by direct transitions. With only the radiative loss of a perfect absorber with that gap, a film's efficiency would be 3.0%.", "The order of its spins splits polarisations that the given structure makes alike, so the spread of the onsets is unsure, and the birefringence may owe something to that order."]}, "run_times": {"this_property": ["HSE06 single point with band energies (12 atoms, 24 k-points, bands at 8 k-points, spin-polarised): 2.3 min on 16 vCPUs (Intel Xeon).", "r²SCAN+U+rVV10 single point with independent-particle optics (12 atoms, 108 k-points, 168 bands, k·p interpolation between the k-points, spin-polarised): 2.0 min on 16 vCPUs (Intel Xeon).", "r²SCAN+U+rVV10 single point with independent-particle optics (12 atoms, 108 k-points, 1 k-point for the optics, 35 empty bands, spin-polarised): 2.7 min on 16 vCPUs (Intel Xeon).", "Together these used 1.9 vCPU-hours."]}}